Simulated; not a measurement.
{"formula": "GaAlSb2", "space_group": "R3m", "property": "point defect", "of": {"defect": "Si on Al's site"}, "method": {"name": "r²SCAN+rVV10 supercell at one k-point, searched from several starting structures in PBEsol, corrected for its size, and set against HSE06's band edges", "program": "VASP 6.6.1, with our DFT code for the band edges and the permittivity, and pydefect 0.10.1 for the correction", "known_error": "Twenty donors' levels were 0.15 eV from measured ones on average, but the seven deeper than 0.1 eV were 0.4 off and the worst 1.4; formation energies were 0.5 eV off for Schottky and Frenkel pairs, nearly all in halides, and a like calculation of neutral oxygen vacancies was 0.8 eV off."}, "notes": ["Charges from +1 to −3 were calculated, in a supercell of 48 atoms whose images lie 11.5 Å apart. There, at one mean-value k-point, away from Γ, VASP relaxed 17 defect structures with PBEsol, and then, with r²SCAN+rVV10, the best at each charge that the defect held. A relaxation stops, often at its first step in the second functional, once it is predicted to gain under 4 meV more in the first or 8 meV in the second, and that gain is counted. One that runs out of steps may have up to 50 meV left. The size correction (after Kumagai and Oba) uses a static permittivity of 13.6 to 13.8 by axis.", "Only the nearest neighbours are listed, so longer bonds may be left out.", "The remaining notes are on the crystal's structure and ground state.", "Without spin–orbit coupling, a narrow gap in r²SCAN+rVV10 of a compound of Sb, Te, Hg or Tl can be too wide as well as too narrow.", "With spin–orbit coupling a gap in r²SCAN+rVV10 is usually too narrow, so it needn't be nearer the real one than the gap without."], "caution": "Some of these results are doubtful; see the notes after them.", "values": {"host_band_gap_eV": 1.05, "stable_charges": [1, 0], "transition_levels": [{"charges": "+1/0", "above_valence_band_eV": 1.04, "below_conduction_band_eV": 0.01, "kind": "shallow donor"}], "formation_energy_with_fermi_level_at_valence_band_top_eV": {"+1": 0.16, "0": 1.2, "-1": 2.78}, "formation_energy_with_fermi_level_in_mid_gap_eV": 0.69, "growth_for_these_energies": {"favours_the_defect": "most", "chemical_potentials_from_elements_at_0_K_eV": {"Si": 0.0, "Al": -0.47}, "in_equilibrium_with": ["elemental Sb", "elemental Si", "solid GaSb from the Materials Project"]}}, "structure": {"cell": {"a": 4.338, "c": 21.234}, "sites": [["Ga", "3a", 0, 0, 0], ["Al", "3a", 0, 0, 0.4997], ["Sb", "3a", 0, 0, 0.1246], ["Sb", "3a", 0, 0, 0.6253]], "relaxed_in": "r²SCAN+rVV10", "starting_structure": "a calculated one from the Materials Project"}, "ground_state": {"method": "r²SCAN+rVV10", "program": "our DFT code", "energy_above_hull_meV_per_atom": 3, "magnetic_order": "none"}, "notes_on_the_results": {"notes": ["Aligned by the mean electrostatic potential, HSE06's valence-band top lies 0.17 eV below r²SCAN+rVV10's, and its conduction-band bottom 0.19 eV above r²SCAN+rVV10's, whose gap is 0.68 eV with the supercell's settings. These values leave out spin–orbit coupling, which narrows the ground state's gap by 0.21 eV. Unless it is said below, a deep level stays put while those edges move, so its depth changes by that edge's shift.", "The level (+1/0) is shallow: no deeper state of its electron was found by a search that began in PBEsol, and a hydrogen-like model with a calculated band mass of 0.09 free-electron masses binds it by under 0.01 eV. No negative state was found to be stable in the gap (though the crossing (+1/−1) lies only 0.26 eV inside the conduction band).", "At a charge of +1, it has 4 Sb at 2.62 Å, where Al had 4 Sb at 2.66 Å.", "At a charge of −1 it or the atoms near it can rearrange, but the best such structure that was found misses being stable by 0.53 eV where it comes nearest: it has 3 Sb at 2.64 Å and 2 Al at 3.00 to 3.09 Å, where Al had 4 Sb at 2.66 Å (of which 1 Sb is now 4.01 Å away), and lies 1.7 Å off the site.", "These energies put the crystal 3 meV per atom above its competing phases of other formulas, which is within the functional's error, so it is taken as level with them, which narrows the chemical potentials' range or fixes them.", "With the Fermi level at the valence-band top, the formation energy is 4.76 eV at a charge of −2 and 6.94 eV at −3. By these runs those charges are never stable, and in a larger cell the defect may not keep them."]}, "run_times": {"this_property": ["Our DFT code, r²SCAN single point, 2 runs (4 atoms): 5 s (108 k-points) and 8 s (392 k-points) on 4 vCPUs (AMD EPYC).", "Our DFT code, r²SCAN single point with band energies, 4 runs (4 atoms, 196 k-points): from 6 s (bands at 4 k-points) to 12 s (bands at 98 k-points) on 4 vCPUs, summing to 32 s.", "Our DFT code, HSE06 single point with band energies (4 atoms, 108 k-points, bands at 1 k-point): 20 s on 16 vCPUs (AMD EPYC).", "Our DFT code, r²SCAN DFPT Γ-point phonons, permittivity and Born charges with their ground state (4 atoms, 392 k-points, further k-points of its own for the field's response): 2.6 min on 4 vCPUs (Intel Xeon 6975P-C).", "pydefect, finite-size charge corrections, 18 runs: 2 s each on 4 vCPUs (Intel Xeon), summing to 36 s.", "Its runs, timed or not, include those on the perfect crystal, and any on an element, but not those behind its hull of competing phases."]}}